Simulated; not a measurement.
{"formula": "Ni2V2O7", "space_group": "C2/m", "property": "orbital make-up of the electronic states", "method": {"name": "r²SCAN+U (U = 2.4 eV on Ni and 1 eV on V), with Löwdin's projections of the states", "program": "our DFT code", "known_error": "In our tests on eleven compounds of Cr to Ni, VASP's U, which acts on other orbitals than our DFT code's, gave the d states 1 to 9 points more of the valence edge, in one made the lowest empty state another band's, and moved the d states' centre up by up to 0.4 eV and the anion's p down by up to 0.6 in the five where those were compared, while another choice of orbitals often changes a share by 10 to 60% of itself."}, "notes": ["Our DFT code projects the states on free atoms' orbitals, made orthogonal by Löwdin's method, and our own script averages over energy, so counts and shares are approximate.", "A shell's centre is the mean energy of the middle 80% of its filled states, over all its element's atoms, and its marks are the means around their 10% and 90% points. Its count includes its share of the bonds, so a formally empty shell has one too.", "What a shell has below the lowest energy that is counted, as in the 2s bands of N, O and F, is left out, so its count can be short.", "Energies are from the valence-band top, and states are counted down to −12 eV. A shell may have gaps between its marks, so its centre is a mean and needn't be a level. Weight in a distant band can pull a mark far out, and the centre too.", "The U lowers the filled states of the shell that it acts on and raises the empty ones, so these figures depend on its size.", "The shares of the highest filled and the lowest empty state are means over any states that are degenerate with them. Those within 0.3 eV can differ, since a flatter band nearby can outweigh that state.", "The rest of the states lies in shells that aren't named, such as most elements' outer s, or in no orbital, as between the atoms. Most metals' empty p shells aren't projected on, so their neighbours' counts and shares take in part of that weight.", "The remaining notes are on the crystal's structure and ground state.", "In our tests on oxides of divalent Mn or Ni, the gap in r²SCAN with a U was mostly too narrow, by up to 1.8 eV.", "r²SCAN+U can choose the wrong magnetic order, or give one to a crystal that really has none."], "structure": {"cell": {"a": 6.245, "b": 8.577, "c": 4.94, "beta": 101.1}, "sites": [["Ni", "4g", 0, 0.317, 0], ["V", "4i", 0.249, 0, 0.3936], ["O", "2c", 0, 0, 0.5], ["O", "4i", 0.4181, 0, 0.7247], ["O", "8j", 0.2311, 0.1675, 0.2061]], "relaxed_in": "r²SCAN+U (U = 2.4 eV on Ni and 1 eV on V)", "starting_structure": "a calculated one from the Open Quantum Materials Database"}, "values": {"filled_shells": {"Ni 3d": {"electrons_per_atom": 8.1, "centre_eV": -2.53, "lower_mark_eV": -5.1, "upper_mark_eV": -0.7}, "V 3d": {"electrons_per_atom": 2.9, "centre_eV": -3.72, "lower_mark_eV": -5.3, "upper_mark_eV": -1.4}, "O 2p": {"electrons_per_atom": 4.9, "centre_eV": -2.79, "lower_mark_eV": -5.1, "upper_mark_eV": -0.6}}, "shares_within_0.3_eV_of_the_valence_band_top_percent": {"O 2p": 72, "Ni 3d": 22, "V 3d": 5, "the rest": 2}, "shares_within_0.3_eV_of_the_conduction_band_bottom_percent": {"V 3d": 75, "O 2p": 15, "Ni 3d": 6, "the rest": 4}, "shares_of_the_highest_filled_state_percent": {"O 2p": 71, "Ni 3d": 26, "V 3d": 2, "the rest": 1}, "shares_of_the_lowest_empty_state_percent": {"V 3d": 75, "O 2p": 12, "Ni 3d": 7, "the rest": 6}}, "ground_state": {"method": "r²SCAN+U", "program": "our DFT code", "energy_above_hull_meV_per_atom": 51, "magnetic_order": "antiferromagnetic"}, "notes_on_the_results": {"notes": ["The remaining notes are on the crystal's structure and ground state.", "The crystal lies 51 meV per atom above another structure of this formula, a measured one (COD 9007601) in space group P2_1/c."]}, "run_times": {"this_property": ["Our DFT code, r²SCAN+U single point with density of states (22 atoms, 75 k-points, 726-point k-mesh for the density of states, spin-polarised): 76 s on 16 vCPUs (AMD EPYC)."]}}